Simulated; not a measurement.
{"formula": "Ba3MgTa2O9", "space_group": "P-3m1", "property": "Raman spectrum", "method": {"name": "harmonic modes at Γ, from force constants, Born charges and Raman tensors by perturbation theory in r²SCAN, with Placzek's formula for a powder's areas at 532 nm and 300 K, off resonance", "program": "The DFT code, with our own scripts for the modes, their symmetries and their areas", "known_error": "In our tests on 40 insulators, half of 110 measured Raman lines were met within 1.4%, and nine in ten within 7%; the line of largest area was the one that is measured strongest in 8 of 10 crystals (whose spectra we took from memory), and no efficiency was set against a measured one."}, "notes": ["Strongest means of largest area. Widths aren't calculated, and a narrow line may stand taller.", "Only a few kinds of bond are examined in naming a mode's motion, so it may also stretch others.", "The values leave out spin–orbit coupling.", "The remaining notes are on the crystal's structure and ground state.", "In a wide-gap oxide of Ti, V, Nb, Ta, Mo or W, the gap in r²SCAN is typically 0 to 15% below the measured edge of absorption, by our tests."], "values": {"lines_allowed_by_symmetry": 9, "strongest_line_cm-1": 790, "strongest_line_percent_of_area": 46, "strongest_line_efficiency_1e-9_per_cm_per_sr": 200, "total_efficiency_1e-9_per_cm_per_sr": 450, "lines": [{"frequency_cm-1": 100, "symmetry": "Eg", "area_percent_of_strongest": 20, "kinetic_energy_and_motion": "Ba 84%"}, {"frequency_cm-1": 103, "symmetry": "A1g", "area_percent_of_strongest": 28, "kinetic_energy_and_motion": "Ba 87%"}, {"frequency_cm-1": 156, "symmetry": "Eg", "area_percent_of_strongest": 6, "kinetic_energy_and_motion": "Ta 45%, O 40%"}, {"frequency_cm-1": 210, "symmetry": "A1g", "area_percent_of_strongest": 2, "kinetic_energy_and_motion": "Ta 79%"}, {"frequency_cm-1": 260, "symmetry": "Eg", "area_percent_of_strongest": 2, "kinetic_energy_and_motion": "O 64%, Ta 35%"}, {"frequency_cm-1": 382, "symmetry": "Eg", "area_percent_of_strongest": 46, "kinetic_energy_and_motion": "O 97%"}, {"frequency_cm-1": 430, "symmetry": "A1g", "area_percent_of_strongest": 12, "kinetic_energy_and_motion": "O 94%"}, {"frequency_cm-1": 575, "symmetry": "Eg", "area_percent_of_strongest": 2, "kinetic_energy_and_motion": "O 96%; stretches Ta–O"}, {"frequency_cm-1": 790, "symmetry": "A1g", "area_percent_of_strongest": 100, "kinetic_energy_and_motion": "O 97%; stretches Ta–O"}], "optical_modes_by_where_symmetry_allows_them": {"Raman": "4A1g + 5Eg", "infrared": "7A2u + 9Eu", "neither Raman nor infrared": "2A1u + A2g"}, "mean_electronic_permittivity": 4.25}, "structure": {"cell": {"a": 5.781, "c": 7.103}, "sites": [["Ba", "1a", 0, 0, 0], ["Ba", "2d", "1/3", "2/3", 0.3363], ["Mg", "1b", 0, 0, 0.5], ["Ta", "2d", "1/3", "2/3", 0.823], ["O", "3e", 0.5, 0, 0], ["O", "6i", 0.1719, 0.8281, 0.6752]], "relaxed_in": "r²SCAN", "starting_structure": "a measured one from the Crystallography Open Database"}, "ground_state": {"method": "r²SCAN", "program": "dft", "energy_above_hull_meV_per_atom": 0, "magnetic_order": "none"}, "notes_on_the_results": {"notes": ["In the vibration at 790 cm⁻¹, with the largest move of an atom taken as 0.1 Å, the first-order changes of length include −0.01 to +0.10 Å for Ta–O (1.93 to 2.09 Å long, and changing most at 1.93) and −0.10 Å for Mg–O (2.12 Å long).", "For the three strongest lines, the sites with at least 15% of the kinetic energy are: O2 (97%) in the A1g line at 790 cm⁻¹; O2 (97%) in the Eg line at 382 cm⁻¹; Ba2 (87%) in the A1g line at 103 cm⁻¹. An element's sites are numbered in the structure's order.", "A separate calculation of its harmonic spectrum, by frozen waves, found no imaginary mode at its own wavevectors."]}, "run_times": {"this_property": ["r²SCAN DFPT Γ-point phonons, permittivity and Born charges with their ground state (15 atoms, 4×4×4 k-mesh, further k-points of its own for the field's response): 30 s on 16 vCPUs (AMD EPYC).", "r²SCAN DFPT Raman tensors and χ⁽²⁾ with their ground state (15 atoms, 3×3×3 k-mesh, 180-point k-mesh for the density and further k-points of its own for the field's response): 50 s on 16 vCPUs (AMD EPYC).", "Together these used 21 vCPU-minutes."]}}